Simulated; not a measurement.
{"conductor": "NiAl (CsCl type)", "fault": "antiphase boundary on (1 2 1), with the vector 1/2[1 -1 1]", "series": ["Planar faults in NiAl (CsCl type)", "The antiphase boundary on (1 2 1), with the vector 1/2[1 -1 1], in CsCl type conductors"], "method_of_the_energies": "Plane-wave PAW DFT in our DFT code, at 0 K, without vibrations or spin–orbit coupling. The periodic cell has 60 atoms, and two faults about 18 Å apart, which an inversion makes alike. r²SCAN relaxed its atoms (to 0.015 eV/Å, on a coarser mesh, and without the program's test for saddles) and its third vector. The energies are single points on a mesh of 604 k-points in the whole zone, in 2 layers along the normal, with a Gaussian smearing of 0.15 eV extrapolated to none, and with the search for lower electronic states on. Those in PBEsol and RPBE are on r²SCAN's structures, scaled evenly to each method's own bulk volume. The plane waves fade out smoothly around 480 eV in r²SCAN, 450 eV in PBEsol and 450 eV in RPBE. The fault's energy is the excess over the perfect crystal, on the same k-points in the plane, so that much of their error cancels.", "method_of_the_resistance": "Landauer transmission at zero bias between two semi-infinite perfect crystals, from plane-wave PAW DFT in our DFT code, in r²SCAN, PBEsol and LAK (the meta-GGA of Lebeda, Aschebrock and Kümmel), all on one structure. The junction's potential comes from a slab of 84 atoms, with about 15 Å or more of each crystal, k-points that span 38 Å or more, a Gaussian smearing of 0.1 eV and no search for lower electronic states. The program then solved that slab again with Fermi–Dirac occupations at 300 K, on k-points that it chose for an error of 2% in the resistance (504 inequivalent ones in r²SCAN, where the table of runs counts the first run's). Each crystal's potential comes from a bulk run of its own. The plane waves fade out smoothly around 480 eV in r²SCAN, 360 eV in PBEsol and 570 eV in LAK. The conductance per area, G, is averaged over the electrons' energies at 300 K, with the atoms at rest, and is summed over 1,211 inequivalent k-points in r²SCAN, which the program refined. With G₁ and G₂ the perfect crystals' ballistic conductances, the specific resistance is 1/G − (1/G₁ + 1/G₂)/2, a formula that takes the arriving electrons' directions to be randomised. 1 fΩ m² is 10⁻¹⁵ Ω m². The junction is one fault of the periodic cell, cut midway to the next on each side, and not relaxed again.", "structure_found_by": "The crystal above a plane was moved by the vector. r²SCAN relaxed that from a shaken start, in its smallest repeat. So it's the sharp fault, with no search for a wider or rebuilt one.", "tests": "For four faults in Cu, Ru and NiAl, a cell about 1.5 times as long, on finer meshes, changed the energy by under 1% and the resistance by under 3%. On 15 ordered grain boundaries in 11 conductors, 25 Å of each crystal in the slab changed the resistance by at most 0.5%. As a second code, SIESTA with TBtrans repeated 21 of our smaller general boundaries and faults in PBEsol, on the same structures and by the same formula. Of those, 9 had guests, and all were drawn at random. Our DFT code's whole resistance differed from SIESTA's by a median 0.9%, and by at most 19%.", "lab_check": "We found no usable measurement of the resistance of a boundary or fault in such a compound. On elemental metals' clean boundaries this method missed its lab check, as in earlier studies, since real polycrystals resisted up to several times as much. These energies haven't been compared with measurements.", "geometry": {"r²SCAN_lattice_constants_A": [2.864, 2.864, 2.864], "further_slide_as_it_relaxed_A": 0.0}, "energy_J_m2": {"r²SCAN": 0.833, "PBEsol": 0.806, "RPBE": 0.716}, "resistance": {"r²SCAN": {"specific_resistance_fOhm_m2": 0.19, "conductance_per_fOhm_m2": 0.8723, "perfect_crystal's_ballistic_conductance_per_fOhm_m2": 1.05, "percent_of_channels_reflected": 16.6, "program's_estimate_of_the_k_sum's_error_in_the_conductance_percent": 0.6}, "PBEsol": {"specific_resistance_fOhm_m2": 0.186, "conductance_per_fOhm_m2": 0.8788, "perfect_crystal's_ballistic_conductance_per_fOhm_m2": 1.05, "percent_of_channels_reflected": 16.3, "program's_estimate_of_the_k_sum's_error_in_the_conductance_percent": 0.7}, "LAK": {"specific_resistance_fOhm_m2": 0.203, "conductance_per_fOhm_m2": 0.8611, "perfect_crystal's_ballistic_conductance_per_fOhm_m2": 1.04, "percent_of_channels_reflected": 17.5, "program's_estimate_of_the_k_sum's_error_in_the_conductance_percent": 0.9}}, "its_range_across_methods_as_percent_of_their_mean": 8.9, "resistivity_that_one_such_fault_across_a_line_every_10_nm_would_add_uOhm_cm": {"r²SCAN": 1.9, "PBEsol": 1.86, "LAK": 2.03}, "copper_by_the_same_methods": {"of": "the mean of six asymmetric high-angle grain boundaries", "specific_resistance_fOhm_m2": {"r²SCAN": 0.185, "PBEsol": 0.184, "LAK": 0.19}, "this_one's_over_that": {"r²SCAN": 1.0, "PBEsol": 1.0, "LAK": 1.1}}, "the_fault": {"about": "In r²SCAN, against the perfect crystal with as many atoms. An atom is disturbed if its dozen or so nearest neighbours lie, as a root mean square, over 0.25 Å from their places on either side, where one of the wrong element counts as missing.", "repeat's_area_A2": 20.1, "excess_volume_A3_per_A2": 0.15, "disturbed_atoms_per_nm2": 39.8, "thickness_of_their_layer_A": 3.7, "change_in_pairs_within_2.67_A_per_nm2": {"Al–Al": 10.0, "Al–Ni": -39.8, "Ni–Ni": 19.9}, "shortest_distances_A": {"Al–Al": {"here": 2.65, "in_the_bulk": 2.86}, "Al–Ni": {"here": 2.42, "in_the_bulk": 2.48}, "Ni–Ni": {"here": 2.55, "in_the_bulk": 2.86}}, "roomiest_hole's_distance_to_its_atoms_A": {"here": 1.69, "in_the_bulk": 1.6}}, "structure": {"repeat_in_the_plane_A": [[4.05, 0.0, 0.0], [0.0, 4.9602, 0.0]], "lower_crystal": {"fills_the_heights_below_A": -0.585, "vectors_A": [[-4.05, 0.0, 0.0], [0.0, -4.9602, 0.0], [2.025, 1.6534, 1.1691]], "atoms_A": [["Ni", 0.0, 1.653, -2.338], ["Al", 0.0, 2.48, 0.0]]}, "atoms_between_A": [["Al", 0.0, 2.48, 0.0], ["Ni", 0.0, 0.0, 0.0], ["Ni", 2.025, 1.658, 1.166], ["Al", 2.025, 4.134, 1.171], ["Al", 0.001, 0.821, 2.336], ["Ni", 0.001, 3.303, 2.339], ["Ni", 2.026, 4.95, 3.511], ["Al", 2.026, 2.477, 3.515], ["Ni", 0.002, 1.637, 4.662], ["Al", 0.002, 4.121, 4.678], ["Al", 2.027, 0.847, 5.854], ["Ni", 2.027, 3.315, 5.884], ["Ni", 0.003, 4.92, 6.97], ["Al", 0.003, 2.407, 6.992], ["Al", 2.028, 4.294, 8.142], ["Ni", 2.028, 1.823, 8.257], ["Ni", 0.003, 0.662, 9.425], ["Al", 0.004, 3.151, 9.54], ["Al", 2.029, 0.077, 10.69], ["Ni", 2.029, 2.524, 10.713], ["Ni", 0.004, 4.13, 11.798], ["Al", 0.004, 1.637, 11.828], ["Al", 2.029, 3.324, 13.005], ["Ni", 2.029, 0.847, 13.02], ["Al", 0.005, 0.008, 14.168], ["Ni", 0.005, 2.494, 14.172], ["Ni", 2.03, 4.141, 15.343], ["Al", 2.03, 1.663, 15.347], ["Al", 0.005, 3.31, 16.512], ["Ni", 0.006, 0.826, 16.517], ["Al", 2.031, 0.004, 17.683], ["Ni", 2.031, 2.484, 17.683]], "upper_crystal": {"fills_the_heights_above_A": 18.268, "vectors_A": [[-4.05, 0.0, 0.0], [0.0, -4.9602, 0.0], [2.025, 1.6534, 1.1691]], "atoms_A": [["Ni", 2.031, -0.823, 15.345], ["Al", 2.031, 0.004, 17.683]]}}, "run_times": ["r²SCAN relaxation of the bulk, in our DFT code (2 atoms): 6 s on 16 vCPUs (AMD EPYC).", "r²SCAN relaxation of the faulted cell, in our DFT code (60 atoms): 9 s on one H200.", "r²SCAN single points of the grains' perfect crystals, in our DFT code (2 atoms): 9 s on one H100.", "r²SCAN single point of the bicrystal, in our DFT code (60 atoms): 48 s on one H200.", "r²SCAN single points of the grains' perfect crystals, in our DFT code (2 atoms): 18 s on one H200.", "PBEsol relaxation of the bulk, in our DFT code (2 atoms): 6 s on 16 vCPUs (AMD EPYC).", "PBEsol single point of the bicrystal, in our DFT code (60 atoms): 28 s on one H200.", "PBEsol single points of the grains' perfect crystals, in our DFT code (2 atoms): 18 s on one H200.", "RPBE relaxation of the bulk, in our DFT code (2 atoms): 6 s on 16 vCPUs (AMD EPYC).", "RPBE single point of the bicrystal, in our DFT code (60 atoms): 32 s on one H200.", "RPBE single points of the grains' perfect crystals, in our DFT code (2 atoms): 18 s on one H200.", "r²SCAN transmission in our DFT code (84 atoms): 133 s on one H200.", "PBEsol transmission in our DFT code (84 atoms): 102 s on one H200.", "LAK transmission in our DFT code (84 atoms): 152 s on one H200."]}